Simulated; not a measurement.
{"formula": "Ni2PtSn6", "space_group": "P-31m", "property": "plasma frequency and Fermi velocity", "method": {"name": "r²SCAN", "program": "The DFT code and BoltzTraP2 26.3.1", "known_error": "In our tests on 28 metals, its plasma frequencies missed the measured ones by 13% in the median and were mostly too high, most of all in the magnets Fe and FeSn, at 1.7 and 2.6 times the measured."}, "notes": ["BoltzTraP2 interpolated the bands from 2495 irreducible k-points. The sums over the Fermi surface are at 300 K, without spin–orbit coupling. The plasma frequency is Drude's, unscreened. All electrons are taken to have one mean free path λ, which isn't calculated. Correlations that make electrons heavier are left out.", "The remaining notes are on the crystal's structure and ground state.", "r²SCAN puts grey tin, the reference for Sn, about 0.1 eV per atom too far below white tin, the metal (against the real difference in Mehl et al., arXiv:2010.07168). So a metal's formation energy can be about 0.1 eV too high for each Sn atom, as our fit to measured intermetallics also finds, with a wide scatter. That changes its energy above the hull only where elemental Sn is a competing phase."], "values": {"plasma_frequency_eV": 5.13, "rms_fermi_velocity_1e5_m_per_s": 6.73, "resistivity_times_mean_free_path_1e-16_ohm_m2": 13.3, "lowest_plasma_frequency_eV": 4.36, "highest_plasma_frequency_eV": 5.48, "resistivity_times_mean_free_path_along_best_axis_1e-16_ohm_m2": 12.2, "resistivity_times_mean_free_path_along_worst_axis_1e-16_ohm_m2": 16.3}, "structure": {"cell": {"a": 6.409, "c": 5.663}, "sites": [["Ni", "2c", "1/3", "2/3", 0], ["Pt", "1b", 0, 0, 0.5], ["Sn", "6k", 0.367, 0, 0.2697]], "relaxed_in": "r²SCAN", "starting_structure": "a calculated one from the Alexandria database"}, "ground_state": {"method": "r²SCAN", "program": "dft", "energy_above_hull_meV_per_atom": 121, "magnetic_order": "none"}, "notes_on_the_results": {"notes": ["The plasma frequency is 5.48 eV in the ab plane and 4.36 along c, with a root mean square of 5.13. On their own k-mesh, these sums have 0.50 states per eV and atom at the Fermi level.", "The resistivity times λ is 12.2 × 10⁻¹⁶ Ω m² in the ab plane and 16.3 along c, with a harmonic mean of 13.3."]}, "run_times": {"this_property": ["r²SCAN single point with band energies (9 atoms, 252 k-points, bands at 65 k-points): 12 s on 4 vCPUs (AMD EPYC).", "r²SCAN single point with band energies, 9 runs (9 atoms, 252 k-points): from 7 s (bands at 138 k-points) to 25 s (bands at 1,248 k-points) on 16 vCPUs, summing to 2.5 min.", "BoltzTraP2, band interpolation and Boltzmann transport, 5 runs (9 atoms, 6 bands): from 7 s (376 irreducible k-points) to 42 s (2,495 irreducible k-points) on 4 vCPUs (Intel Xeon), summing to 82 s.", "Together these used 47 vCPU-minutes."]}}